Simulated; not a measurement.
{"title": "HF breaking the Ti–O back bond of (*O)₂TiF₂, with H₂O as the proton's relay, on α-cristobalite SiO₂(101) with 4.9 single silanols per nm² (after 1 HF)", "sort": "cleavage of a back bond", "process": "chemical etching, by neutral molecules or atoms in a vacuum, with no ions, light or solvent", "equation": "(*O)₂TiF₂ + HF(g) + H₂O(g) → (*O)TiF₃ + *OH + H₂O(g)", "notation": "A star marks an atom that is bound to the rest of the solid, a dot a dangling bond, and (g) one molecule or atom in the gas.", "surface": "α-cristobalite SiO₂(101) with 4.9 single silanols per nm². Ti took the place of the reacting Si atom. On the reacting Ti atom, F took the place of OH. The surface had already been through (*O)₃TiF + HF(g) → (*O)₂TiF₂···*OH. Each earlier step gave the lowest such product that a search found, whatever its barrier. The reacting atom also has a dative bond to *OH, which the step's equation leaves out.", "molecules": ["HF, hydrogen fluoride", "H₂O, water"], "series": [{"series": "A molecule breaks one of a surface atom's bonds (the etchant: HF; the surface: α-cristobalite SiO₂(101) with 4.9 single silanols per nm²; the site: 1; the bond: to *O (a back bond); the atom's end groups: F₂; the atom's bonds to the solid: 2; the earlier steps: 1 × HF; the reacting element: Ti)", "what_changes": "the proton's relay", "here": "H₂O"}, {"series": "A molecule breaks one of a surface atom's bonds (the etchant: HF; the proton's relay: H₂O; the surface: α-cristobalite SiO₂(101) with 4.9 single silanols per nm²; the site: 1; the bond: to *O (a back bond); the atom's end groups: F₂; the atom's bonds to the solid: 2; the earlier steps: 1 × HF)", "what_changes": "the reacting element", "here": "Ti"}, {"series": "A molecule breaks one of a surface atom's bonds (the etchant: HF; the proton's relay: H₂O; the surface: α-cristobalite SiO₂(101) with 4.9 single silanols per nm²; the site: 1; the atom's end groups at first: F; the reacting element: Ti; the kind of bond: one to the solid; the earlier steps' gas: HF)", "what_changes": "the number of earlier steps on that atom", "here": "1, (*O)₂TiF₂, bond to *O (a back bond)"}], "method": {"slab": "The slab was cut from the bulk crystal, with two sheets of tetrahedra. Its lowest layers are held at the bulk's places, and their cut bonds are capped with H. Its top was annealed with the learned potential PET-MAD-S 1.6, and r²SCAN+rVV10 then chose among several forms. For this record DFT relaxed all but the 40 held atoms of the slab's 113 (TiSi₃₁H₁₆O₆₃F₂), in a periodic cell of 12.86 by 12.86 Å at 99° (1.63 nm²) that is 25 Å high. The cell's sides and the held atoms' places were set beforehand, with our DFT code, another plane-wave PAW code.", "dft": "Plane-wave PAW DFT in VASP 6.6.1, with a cutoff of 500 eV, the Γ point alone, Gaussian smearing of 0.01 eV and a dipole correction. Each gas is one molecule in a box, at the same cutoff. The PAW datasets are VASP's F_GW_new, H_GW, O_GW_new, Si and Ti_sv_GW, whose projectors are applied in real space on slabs. Structures were converged on r²SCAN+rVV10's own forces, to 0.03 eV/Å unless a doubt says otherwise, by our optimiser, in which a learned potential only chooses the next point. Each energy is then a single point from a fresh start, with its total moment held at a whole number. Where a closed shell on a slab had orbitals that polarise easily, or a narrow gap, a start with opposed moments was tried too, and a triplet if that won, if the gap was narrow or, in r²SCAN+rVV10, if one atom had filled and empty levels close together. A molecule with a small gap was tried at other total moments. Other methods began from r²SCAN+rVV10's moments, and on a slab kept an open shell's total. The lowest state is given, and that search can miss a lower one. The values in HSE06-D3(BJ), rev-vdW-DF2 and RPBE are such single points on r²SCAN+rVV10's structures, and not those methods' own minima or saddles. RPBE has no dispersion term, so can put a state that dispersion binds, as it does a large adsorbed molecule, far too high. Short launches in RPBE start each run, seed its spins, and print the charges of r²SCAN+rVV10's orbitals, which they then hold still. Their energies and forces, of which VASP can warn, aren't used. HSE06's exact exchange is on VASP's coarser grid (PRECFOCK = Fast), which by an estimate puts about 1% of such cases off by 0.02 to 0.05 eV, or over 10% of a small value.", "search": "Paths were searched with the potential PET-MAD (PET-MAD-S 1.6, learned from r²SCAN without spin), with D3(BJ) added. From 2 choices of reacting atoms it relaxed 178 poses with the bonds half made, tried to climb from 29 of them to saddles, and drove the bonds from 16 other starts, and found 12 paths, repeats included. 2 of the lowest paths were then tried in DFT. The record gives one that runs downhill from the gas if there is one, and otherwise the lowest, preferring those without side reactions. Each saddle has a negative curvature in DFT, and was followed down on both sides. A lower path, or another reaction altogether, may exist. Any barrier between the gas and the path's start wasn't searched for in DFT. Beside those counts, a second search from 36 new starts, with another learned potential, offered DFT two further paths. The path that is given came from it. The lowest product was also sought by a second search, from new starts. Adsorbed forms were then sought again, by 236 relaxations on PET-MAD, this time also keeping those in which a proton passes to a base. DFT relaxed none of the new forms.", "clusters": "A value “on a cluster” is the slab's in HSE06-D3(BJ), plus the named method's less HSE06-D3(BJ)'s on H15F3O5Si3Ti, which is cut from each structure around the reacting atoms, with H on its 10 cut bonds. A gas is its own cluster. Those runs are PySCF's, all-electron and scalar-relativistic (X2C), with density fitting and no counterpoise correction. The functionals are in x2c-TZVPPall with added diffuse functions, and the VV10 and rVV10 terms are evaluated on densities that were converged without them. Whatever the cluster leaves out, such as most of a molecule's binding by dispersion, stays the hybrid's. As a test of the cut, the change from r²SCAN+rVV10 to HSE06-D3(BJ) in the barrier differs by 0.00 eV between cluster and slab, or 0% of that value. In six steps of deposition, ωB97M-V's values on a cluster lay a mean 0.07 eV (6%) from its values on the whole slab in our DFT code, mostly binding more, and 0.19 eV (25%) for one adsorption.", "zero_point_terms": "They are harmonic, from the vibrations of 13 atoms at and around the reacting bonds, with all the others held. DFT's are from central differences of 0.03 Å, which soften the turning of an X–H, so that a free H₂'s or HF's reads up to about 200i cm⁻¹. "}, "known_errors": ["Where 17 saddles from the same search were set against experiments, mostly for small molecules on silicon and metals, r²SCAN+rVV10's energy from the gas was off by 0.38 eV on average (70% of their mean size), and too low in 16. Against seven measured activation energies of eliminations from silanes, halodisilanes and germanes in the gas, r²SCAN+rVV10 with zero-point terms was off by 0.18 eV on average (8%), and missed our mark on the changes between like reactions (0.28 eV off, or about 100% of their mean size). On those molecules ωB97M-V (7%) and CCSD(T) (5%) met our marks. The highest step of one atom's removal didn't predict the measured activation energies of eight whole etches of Si and SiO₂, and missed our mark. Three of those, all by halogens or their atoms, had a stage for which no path to a stable product was found, and the other five were off by 0.8 eV on average (about 80%). These checks, and any counts of repeated searches, are from calculations in our DFT code, another code. The quickest 26 of 28 steps that were searched afresh in both codes had the same sort of outcome, though in one a search found only a part of the path. Their r²SCAN+rVV10 barriers and other energies differed by a mean 0.018 eV (under 2%), and by at most 0.05 eV but for two reaction energies (0.13 and 0.28 eV), whose searches probably found different products. The other 2 weren't compared.", "In a random 44 steps with a whole barrier, a harder search from another seed moved that by a mean 0.04 eV (3%), and lowered no highest saddle by over 0.05 eV, but in two it found only a barrier 0.3 or 0.5 eV (5 or 48%) higher. Of eight with a partial or stray path, it lowered one by 1.05 eV (75% of those barriers' mean). Of 11 with no barrier, it gave a saddle in one. ", "Energies are electronic ones, extrapolated to no smearing, with no zero-point, thermal or entropy terms and no spin–orbit coupling. They hold for this slab and coverage, and the slab's size wasn't varied for this case.", "A lower adsorbed form may still lie nearby. ", "A surface that earlier steps prepared may not be in its lowest form. "], "reacting_bonds": {"mechanism_searched": "The reacting Ti atom gains F, and the O atom from which it parts gains H. The proton goes by way of H₂O, which takes it and gives up one of its own.", "site_and_mechanism": "by a relay", "bonds_to_form": ["Ti81–F114", "O116–H115", "O85–H117"], "bonds_to_break": ["F114–H115", "O116–H117", "Ti81–O85"]}, "outcome": "Two saddles were found on the path. The step's largest rise is from the adsorbed complex to the products apart. Its path passes a lower adduct in which the bond stays as a dative one (intermediate 1, 0.31 eV below the product in r²SCAN+rVV10 with the relay still bound, and perhaps far less without it), and like steps that are written as additions stop at that adduct.", "values": [{"quantity": "barrier", "definition": "The energy of saddle 2 less that of the adsorbed complex. It's the path's largest rise from a minimum to a later saddle. The path itself starts 0.07 eV above the latter, and no barrier between those two was calculated.", "eV": {"r²SCAN+rVV10": 0.66, "HSE06-D3(BJ)": 0.65, "rev-vdW-DF2": 0.65, "RPBE": 0.44, "ωB97M-V on a cluster": 0.59}, "agreement": "The slab's 3 methods with dispersion span 0.01 eV, or 2% of r²SCAN+rVV10's value.", "zero_point_term_to_add_eV": {"r²SCAN+rVV10": 0.02}}, {"quantity": "saddle's energy from the gas", "definition": "The energy of saddle 2 less that of the reactants apart. It's negative where the saddle lies below the gas's level.", "eV": {"r²SCAN+rVV10": -0.83, "HSE06-D3(BJ)": -0.61, "rev-vdW-DF2": -0.61, "RPBE": -0.03, "ωB97M-V on a cluster": -0.68}, "agreement": "The slab's 3 methods with dispersion agree on the sign, and span 0.22 eV, or 27% of r²SCAN+rVV10's value.", "zero_point_term_to_add_eV": {"r²SCAN+rVV10": 0.19}}, {"quantity": "reverse barrier", "definition": "The energy of saddle 2 less that of the path's end. It's the largest such rise on the way back from the path's end.", "eV": {"r²SCAN+rVV10": 0.15, "HSE06-D3(BJ)": 0.2, "rev-vdW-DF2": 0.22, "RPBE": 0.32, "ωB97M-V on a cluster": 0.16}, "agreement": "The slab's 3 methods with dispersion span 0.07 eV, or 47% of r²SCAN+rVV10's value.", "zero_point_term_to_add_eV": {"r²SCAN+rVV10": 0.0}}, {"quantity": "largest rise", "definition": "Each method's own largest rise from one state to a later one, between the reactants and the products, among the states that it calculated. In r²SCAN+rVV10 it's from the adsorbed complex to the products apart.", "eV": {"r²SCAN+rVV10": 1.0, "HSE06-D3(BJ)": 0.91, "rev-vdW-DF2": 0.87, "RPBE": 0.44, "ωB97M-V on a cluster": 0.9}, "agreement": "The slab's 3 methods with dispersion span 0.13 eV, or 13% of r²SCAN+rVV10's value.", "zero_point_term_to_add_eV": {"r²SCAN+rVV10": -0.07}}, {"quantity": "adsorption energy", "definition": "The energy of the adsorbed complex less that of the reactants apart. It's negative where the gas binds, before it reacts. Only places near the reacting sites were searched.", "eV": {"r²SCAN+rVV10": -1.48, "HSE06-D3(BJ)": -1.25, "rev-vdW-DF2": -1.26, "RPBE": -0.47, "ωB97M-V on a cluster": -1.27}, "agreement": "The slab's 3 methods with dispersion agree on the sign, and span 0.23 eV, or 16% of r²SCAN+rVV10's value. RPBE, without dispersion, has the same sign as r²SCAN+rVV10.", "zero_point_term_to_add_eV": {"r²SCAN+rVV10": 0.17}}, {"quantity": "reaction energy", "definition": "The energy of the products apart less that of the reactants apart. It's negative where the step releases energy. The surface after was relaxed from this path's end, and may not be in its lowest form.", "eV": {"r²SCAN+rVV10": -0.49, "HSE06-D3(BJ)": -0.34, "rev-vdW-DF2": -0.39, "RPBE": -0.12, "ωB97M-V on a cluster": -0.38}, "agreement": "The slab's 3 methods with dispersion agree on the sign, and span 0.15 eV, or 31% of r²SCAN+rVV10's value. RPBE, without dispersion, has the same sign as r²SCAN+rVV10.", "zero_point_term_to_add_eV": {"r²SCAN+rVV10": 0.1}}, {"quantity": "reaction energy to the lowest product found", "definition": "The same equation's energy, to the lowest product of a separate search over sites and conformers, which a learned potential proposed and DFT relaxed. No path to that product was calculated. This case's series take this value. Its route or site: by a relay. In it Ti81 is bonded to F112, F114, F111, O78, O98 and O105; O85 is bonded to H117 and Si61; F114 is bonded to Ti81; H117 is bonded to O85. The lowest product also has Ti81–O98 and Ti81–O105 formed, and O57–Ti81 parted, which its energy includes.", "eV": {"r²SCAN+rVV10": -0.59, "HSE06-D3(BJ)": -0.38, "rev-vdW-DF2": -0.48, "RPBE": -0.22}, "agreement": "The slab's 3 methods with dispersion agree on the sign, and span 0.21 eV, or 36% of r²SCAN+rVV10's value. RPBE, without dispersion, has the same sign as r²SCAN+rVV10."}, {"quantity": "reaction energy before anything leaves", "definition": "The energy of the path's end less that of the reactants apart.", "eV": {"r²SCAN+rVV10": -0.98, "HSE06-D3(BJ)": -0.8, "rev-vdW-DF2": -0.83, "RPBE": -0.35, "ωB97M-V on a cluster": -0.84}, "agreement": "The slab's 3 methods with dispersion agree on the sign, and span 0.18 eV, or 18% of r²SCAN+rVV10's value. RPBE, without dispersion, has the same sign as r²SCAN+rVV10.", "zero_point_term_to_add_eV": {"r²SCAN+rVV10": 0.19}}, {"quantity": "desorption energy of what leaves", "definition": "The energy of the products apart less that of the path's end. It includes the surface's relaxation afterwards, and no barrier to it was searched for.", "eV": {"r²SCAN+rVV10": 0.49, "HSE06-D3(BJ)": 0.46, "rev-vdW-DF2": 0.45, "RPBE": 0.23, "ωB97M-V on a cluster": 0.46}, "agreement": "The slab's 3 methods with dispersion agree on the sign, and span 0.04 eV, or 8% of r²SCAN+rVV10's value. RPBE, without dispersion, has the same sign as r²SCAN+rVV10.", "zero_point_term_to_add_eV": {"r²SCAN+rVV10": -0.08}}], "rate_constants": {"about": "log₁₀ of rates in s⁻¹ over one saddle at one site, by harmonic transition-state theory. Each takes its method's energies, and r²SCAN+rVV10's quantum vibrations of the atoms that the zero-point terms cover, with those under 50 cm⁻¹ raised to that. The spread is that of the methods with dispersion. It isn't the whole error, since tunnelling, other paths, anharmonic motion and the other atoms' entropy are left out. None is given where a barrier is too low for the theory, or from a molecule that the method binds by under 3kT. They haven't been checked against measurements, and aren't rates of growth or etching.", "tables": [{"of": "From the adsorbed complex over saddle 2. The molecule can desorb instead, so this doesn't rank gases by how readily they react. The products lie above this saddle, so the whole step can be far slower.", "rates": [{"celsius": 25, "log10_per_second": {"r²SCAN+rVV10": 1.8, "HSE06-D3(BJ)": 2.0, "rev-vdW-DF2": 1.9, "RPBE": 5.4, "ωB97M-V on a cluster": 2.8}, "spread_in_decades": 1.0}, {"celsius": 250, "log10_per_second": {"r²SCAN+rVV10": 7.0, "HSE06-D3(BJ)": 7.1, "rev-vdW-DF2": 7.1, "RPBE": 9.1, "ωB97M-V on a cluster": 7.6}, "spread_in_decades": 0.6}, {"celsius": 600, "log10_per_second": {"r²SCAN+rVV10": 9.8, "HSE06-D3(BJ)": 9.8, "rev-vdW-DF2": 9.8, "RPBE": 11.0, "ωB97M-V on a cluster": 10.2}, "spread_in_decades": 0.4}]}, {"of": "Backwards from the path's end over saddle 2. The molecule can desorb instead, so this doesn't rank gases by how readily they react.", "rates": [{"celsius": 25, "log10_per_second": {"r²SCAN+rVV10": 9.5, "HSE06-D3(BJ)": 8.7, "rev-vdW-DF2": 8.3, "RPBE": 6.6, "ωB97M-V on a cluster": 9.4}, "spread_in_decades": 1.2}, {"celsius": 250, "log10_per_second": {"r²SCAN+rVV10": 10.6, "HSE06-D3(BJ)": 10.2, "rev-vdW-DF2": 9.9, "RPBE": 9.0, "ωB97M-V on a cluster": 10.5}, "spread_in_decades": 0.7}, {"celsius": 600, "log10_per_second": {"r²SCAN+rVV10": 11.2, "HSE06-D3(BJ)": 10.9, "rev-vdW-DF2": 10.8, "RPBE": null, "ωB97M-V on a cluster": 11.2}, "spread_in_decades": 0.4}]}]}, "states": {"about": "All of these are r²SCAN+rVV10's, unless a key names another method. An atom's number is its place in the cell, and a bonded neighbour is any atom within about 1.3 times the sum of the covalent radii, which at a saddle can be a mere contact. Energies count from the surface before the step, with any arriving gas far away. An imaginary wavenumber is from DFT's curvature along a direction that the optimiser's model gave, so its size is roughly a lower limit. Stiff vibrations are the harmonic ones above 1300 cm⁻¹, of the atoms around the reacting bonds alone. A slab's gap and edges are those of the whole thin slab at its k-points, surface states and underside included, so they aren't the material's own. Where a molecule has no bound empty level, its LUMO is a state of its box. The dipole is the whole cell's, and is positive where its positive end is on top. Bader's charges are from VASP's smooth valence density, in basins that critic2 found, and in tests lay up to 0.23 e from those of our DFT code (about 6% of Si's, and 10% of H's). ", "in_order": [{"state": "the surface before the step", "is": "a minimum", "lengths_Å": {"Ti81–O85": 1.8}, "stiff_vibrations_per_cm": [3676], "bonded_neighbours_Å": {"Ti81": "F111 1.76, F112 1.82, O78 1.80, O85 1.80, O57 2.28", "O85": "Si61 1.61, Ti81 1.80"}, "bader_charges_e": {"Ti81": 2.39, "O85": -1.37}, "gap_eV": {"r²SCAN+rVV10": 4.55, "HSE06-D3(BJ)": 6.01}, "band_edges_from_the_vacuum_eV": {"r²SCAN+rVV10": {"highest_filled": -8.3, "lowest_empty": -3.75}, "HSE06-D3(BJ)": {"highest_filled": -9.25, "lowest_empty": -3.23}}, "dipole_e_Å": -0.35, "angles_deg": {"Ti81–O85–Si61": 154}}, {"state": "the first arriving gas", "is": "a molecule of HF", "lengths_Å": {"F114–H115": 0.92}, "stiff_vibrations_per_cm": [4055], "bonded_neighbours_Å": {"F114": "H115 0.92", "H115": "F114 0.92"}, "bader_charges_e": {"F114": -0.77, "H115": 0.77}, "homo_lumo_gap_eV": {"r²SCAN+rVV10": 9.72, "HSE06-D3(BJ)": 10.73}}, {"state": "the second arriving gas", "is": "a molecule of H₂O", "lengths_Å": {"O116–H117": 0.96}, "stiff_vibrations_per_cm": [1629, 3778, 3882], "bonded_neighbours_Å": {"O116": "H117 0.96, H118 0.96", "H117": "O116 0.96"}, "bader_charges_e": {"O116": -1.25, "H117": 0.62}, "homo_lumo_gap_eV": {"r²SCAN+rVV10": 7.19, "HSE06-D3(BJ)": 7.95}}, {"state": "the adsorbed complex", "is": "a minimum off the path, the lowest that was found with the gas whole, which may lie at another site", "energy_eV": -1.48, "lengths_Å": {"O116–H115": 1.3, "F114–H115": 1.07, "O116–H117": 0.97, "F114–Ti81": 2.09, "H118–O87": 1.97}, "stiff_vibrations_per_cm": [1402, 1643, 1784, 3562, 3609, 3652], "bonded_neighbours_Å": {"Ti81": "F111 1.76, F112 1.87, F114 2.09, O78 1.82, O85 1.85, O57 2.33", "O87": "Si63 1.63, Si83 1.63", "F114": "H115 1.07, Ti81 2.09", "H115": "F114 1.07", "O116": "H117 0.97, H118 0.98", "H117": "O116 0.97", "H118": "O116 0.98"}, "bader_charges_e": {"Ti81": 2.43, "O87": -1.62, "F114": -0.78, "H115": 0.74, "O116": -1.29, "H117": 0.7, "H118": 0.66, "sum over the atoms from the gas": 0.03}, "gap_eV": {"r²SCAN+rVV10": 4.61, "HSE06-D3(BJ)": 6.05}, "dipole_e_Å": -0.32}, {"state": "the path's start", "is": "a minimum", "energy_eV": -1.41, "lengths_Å": {"Ti81–F114": 2.13, "O116–H115": 1.36, "O85–H117": 2.74, "F114–H115": 1.04, "O116–H117": 0.97, "Ti81–O85": 1.85}}, {"state": "saddle 1", "is": "a saddle", "energy_eV": -1.28, "lengths_Å": {"Ti81–F114": 1.93, "O116–H115": 1.03, "O85–H117": 1.53, "F114–H115": 1.48, "O116–H117": 1.04, "Ti81–O85": 1.96}, "angles_deg": {"H115–F114–Ti81": 115, "O85–Ti81–F114": 83, "F114–H115–O116": 147, "H117–O116–H115": 94, "O116–H117–O85": 156, "Ti81–O85–H117": 103}, "stiff_vibrations_per_cm": [1301, 1545, 1740, 2463, 2831, 3216, 3690], "bonded_neighbours_Å": {"Ti81": "F111 1.77, F112 1.86, F114 1.93, O78 1.84, O85 1.96, O57 2.27", "O85": "Si61 1.61, Ti81 1.96", "F114": "Ti81 1.93", "H115": "O116 1.03", "O116": "H118 1.00, H115 1.03, H117 1.04", "H117": "O116 1.04"}, "bader_charges_e": {"Ti81": 2.45, "O85": -1.45, "F114": -0.73, "H115": 0.73, "O116": -1.34, "H117": 0.68}, "gap_eV": {"r²SCAN+rVV10": 4.51, "HSE06-D3(BJ)": 5.96}, "dipole_e_Å": -0.19}, {"state": "intermediate 1", "is": "a minimum", "energy_eV": -1.39, "lengths_Å": {"Ti81–F114": 1.83, "O116–H115": 0.97, "O85–H117": 1.05, "F114–H115": 2.15, "O116–H117": 1.48, "Ti81–O85": 2.12}}, {"state": "saddle 2", "is": "a saddle", "energy_eV": -0.83, "lengths_Å": {"Ti81–F114": 1.77, "O116–H115": 0.96, "O85–H117": 0.99, "F114–H115": 2.55, "O116–H117": 1.76, "Ti81–O85": 3.02}, "angles_deg": {"H115–F114–Ti81": 163, "O85–Ti81–F114": 57, "F114–H115–O116": 98, "H117–O116–H115": 105, "O116–H117–O85": 163, "Ti81–O85–H117": 89}, "stiff_vibrations_per_cm": [1628, 3322, 3647, 3659, 3832], "bonded_neighbours_Å": {"Ti81": "F114 1.77, F111 1.77, F112 1.79, O78 1.83, O57 2.46", "O85": "H117 0.99, Si61 1.61", "F114": "Ti81 1.77", "H115": "O116 0.96", "O116": "H115 0.96, H118 0.97", "H117": "O85 0.99"}, "bader_charges_e": {"Ti81": 2.42, "O85": -1.51, "F114": -0.61, "H115": 0.64, "O116": -1.3, "H117": 0.71}, "gap_eV": {"r²SCAN+rVV10": 3.91, "HSE06-D3(BJ)": 5.38}, "dipole_e_Å": -0.04}, {"state": "the path's end", "is": "a minimum", "energy_eV": -0.98, "lengths_Å": {"Ti81–F114": 1.75, "O116–H115": 0.96, "O85–H117": 0.98, "F114–H115": 3.08, "O116–H117": 1.81, "Ti81–O85": 3.45}, "stiff_vibrations_per_cm": [1638, 3391, 3449, 3654, 3835], "bonded_neighbours_Å": {"Ti81": "F114 1.75, F111 1.79, F112 1.80, O78 1.80, O98 2.31", "O85": "H117 0.98, Si61 1.61", "F114": "Ti81 1.75", "H115": "O116 0.96", "O116": "H115 0.96, H118 0.97", "H117": "O85 0.98"}, "bader_charges_e": {"Ti81": 2.4, "O85": -1.5, "F114": -0.6, "H115": 0.64, "O116": -1.29, "H117": 0.71}, "gap_eV": {"r²SCAN+rVV10": 3.91, "HSE06-D3(BJ)": 5.36}, "dipole_e_Å": 0.09, "other_bonds_since_the_reactants": "Ti81–O98 formed, and O57–Ti81 parted"}, {"state": "the surface after the step", "is": "a minimum", "lengths_Å": {"Ti81–F114": 1.78, "O85–H117": 0.96, "Ti81–O85": 3.44}, "stiff_vibrations_per_cm": [3480, 3771], "bonded_neighbours_Å": {"Ti81": "F114 1.78, F112 1.79, F111 1.79, O78 1.79, O98 2.26", "O85": "H117 0.96, Si61 1.62", "F114": "Ti81 1.78", "H117": "O85 0.96"}, "bader_charges_e": {"Ti81": 2.4, "O85": -1.5, "F114": -0.63, "H117": 0.72}, "gap_eV": {"r²SCAN+rVV10": 3.73, "HSE06-D3(BJ)": 5.19}, "band_edges_from_the_vacuum_eV": {"r²SCAN+rVV10": {"highest_filled": -8.03, "lowest_empty": -4.3}, "HSE06-D3(BJ)": {"highest_filled": -8.96, "lowest_empty": -3.77}}, "dipole_e_Å": -0.06, "other_bonds_since_the_reactants": "Ti81–O98 formed, and O57–Ti81 parted"}, {"state": "the leaving gas", "is": "a molecule of H₂O", "lengths_Å": {"O116–H115": 0.96}, "stiff_vibrations_per_cm": [1637, 3784, 3887], "bonded_neighbours_Å": {"H115": "O116 0.96", "O116": "H118 0.96, H115 0.96"}, "bader_charges_e": {"H115": 0.62, "O116": -1.24}, "homo_lumo_gap_eV": {"r²SCAN+rVV10": 7.2, "HSE06-D3(BJ)": 7.96}}]}, "structures": {"about": "Positions in Å of the reacting groups and the atoms that hold them, with the vacuum along +z. The minima and saddles are r²SCAN+rVV10's. The slab is periodic in its plane, so two bonded atoms may be printed a cell apart."}, "run_times": ["search for the lowest product with the learned potential PET-MAD and D3(BJ), 5 runs (113 to 118 atoms): 308 to 870 s each on 16 vCPUs (AMD EPYC).", "relaxations with the learned potential PET-MAD and D3(BJ) (113 atoms): 466 s on 8 vCPUs (AMD EPYC).", "search for the step's paths with the learned potential PET-MAD and D3(BJ) (118 atoms): 8,567 s on 16 vCPUs (AMD EPYC).", "starts for a second search with the learned potential PET-MAD and D3(BJ) (118 atoms): 503 s on 8 vCPUs (AMD EPYC).", "searches for saddles and their ends with a learned potential, and not DFT (118 atoms): 154 s on one shared H100.", "single points on a second search's paths with the learned potential PET-MAD and D3(BJ) (118 atoms): 330 s on 4 vCPUs (AMD EPYC).", "first guesses at the step's saddles with the learned potential PET-MAD and D3(BJ) (115 atoms): 270 s on 16 vCPUs (Intel Xeon).", "relaxations with a learned potential, and not DFT (115 atoms): 54 s on one shared H100.", "checks of the proposed structures with the learned potential PET-MAD and D3(BJ) (115 atoms): 27 s on 8 vCPUs (AMD EPYC).", "search for adsorbed complexes with the learned potential PET-MAD and D3(BJ), 2 runs (118 atoms): 875 to 1,180 s each on 16 vCPUs (AMD EPYC).", "single points of a molecule or a capped cluster in HSE06-D3(BJ), ωB97M-V, r²SCAN+rVV10, in a triple-zeta basis, in PySCF, 6 runs (22 to 27 atoms): 186 to 376 s each on 16 vCPUs (AMD EPYC, Intel Xeon).", "single points of a molecule or a capped cluster in HSE06-D3(BJ), ωB97M-V, r²SCAN+rVV10, in a triple-zeta basis, in PySCF, 3 runs (2 to 3 atoms): 9 to 12 s each on 8 vCPUs (AMD EPYC)."]}